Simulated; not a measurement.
{"series": "Br at the interfaces of Cu (fcc)", "what_changes": "the other material or the faces that meet", "about": "These values are gathered from the members' own records, and the series may have further members that aren't given here. A pair of members is compared in the methods that have both. The methods disagree on it if two put it in opposite orders, each by more than any stated margin, and it's otherwise too close to tell if one is within that margin. Signs are counted likewise. A percentage is null where the mean size is within the margin. Agreement between methods doesn't show that they're right.", "quantities": [{"quantity": "segregation energy, in eV: the guest's lowest form at the interface less its lowest in the bulk, so negative where it's bound", "methods_and_checks": ["r²SCAN relaxations, from a learned potential's search, with the other methods as single points on those structures, scaled to their own lattices. They're at 0 K, with one guest in a small periodic cell. In our tests on 6 cases at interfaces, twice the area moved the lowest segregation energy by 0.04 eV on average (8% of the mean size, and at most 0.11 eV), and the change in the work of separation by 0.07 eV on average (8% of the mean size, and at most 0.18 eV). Harder searches on other potentials found a form over 0.05 eV lower, in the bulk or at the interface, in none of 20 random cases, and on the faces in 4 of 20. None of those tests had a compound wire or SiO2. Too few measurements could be compared to pass or fail our segregation energies at interfaces. Against the only one, a loosely measured enthalpy at Al's interface with Al₂O₃, r²SCAN bound the guest too weakly, by 57% of the measured size."], "members": [{"member": "coincidence interface of Cu(111) with N-terminated TiN(111)", "note": "In PBEsol, at the interface, there's no value. Another form or spin state lies over 0.05 eV below r²SCAN's lowest there, in that method.", "r²SCAN": -0.11, "RPBE": -0.29}, {"member": "coincidence interface of Cu(111) with β-Si3N4(0001)", "r²SCAN": -1.48, "PBEsol": -1.32, "RPBE": -1.33}, {"member": "coincidence interface of Cu(111) with Ru(0001)", "r²SCAN": -0.43, "PBEsol": -0.42, "RPBE": -0.41}, {"member": "coincidence interface of Cu(111) with bcc Ta(110)", "r²SCAN": -0.79, "PBEsol": -0.75, "RPBE": -0.79}], "agreement": {"margin": 0.05, "all methods": {"on_each_member's_sign": {"agree": 4, "disagree": 0}, "on_each_pair's_order": {"agree": 6, "disagree": 0}}, "RPBE against r²SCAN": {"on_each_member's_sign": {"agree": 4, "disagree": 0}, "on_each_pair's_order": {"agree": 6, "disagree": 0}, "mean_difference": -0.0025, "mean_absolute_difference_as_percent_of_the_mean_size": 12.5, "mean_absolute_difference_in_changes_between_members_as_percent_of_their_mean_size": 22.6}, "PBEsol against r²SCAN": {"on_each_member's_sign": {"agree": 3, "disagree": 0}, "on_each_pair's_order": {"agree": 3, "disagree": 0}, "mean_difference": 0.07, "mean_absolute_difference_as_percent_of_the_mean_size": 7.8, "mean_absolute_difference_in_changes_between_members_as_percent_of_their_mean_size": 14.3}}}, {"quantity": "change in the ideal work of separation, in eV for each guest, when the interface is parted into two free faces, with the guest on the face of the wire", "methods_and_checks": ["r²SCAN relaxations, from a learned potential's search, with the other methods as single points on those structures, scaled to their own lattices. They're at 0 K, with one guest in a small periodic cell. In our tests on 6 cases at interfaces, twice the area moved the lowest segregation energy by 0.04 eV on average (8% of the mean size, and at most 0.11 eV), and the change in the work of separation by 0.07 eV on average (8% of the mean size, and at most 0.18 eV). Harder searches on other potentials found a form over 0.05 eV lower, in the bulk or at the interface, in none of 20 random cases, and on the faces in 4 of 20. None of those tests had a compound wire or SiO2. This sort missed its lab check, of the sign of a guest's effect on adhesion. With the guest in the lowest form that counted on either face, r²SCAN (in some cases r²SCAN+rVV10) had the right sign in 12 of 13 cases where it lowers a measured adhesion, and in 6 of 11 where it raises one (3 of 11 before we found values on oxides' faces unsound, and stopped counting them). With the guest kept on the wire's face those were 9 of 13 and 9 of 11. Most of the measurements are loose, and a bare face can be far more reactive than a real one."], "members": [{"member": "coincidence interface of Cu(111) with N-terminated TiN(111)", "note": "In PBEsol, at the interface, there's no value. Another form or spin state lies over 0.05 eV below r²SCAN's lowest there, in that method. ", "r²SCAN": -4.12, "RPBE": -3.43}, {"member": "coincidence interface of Cu(111) with β-Si3N4(0001)", "note": "In r²SCAN, on the faces, the final single point has forces of up to 0.59 eV/Å, so the form may lie somewhat lower. The clean Cu parts more easily within itself, so this isn't where the joint would break, and its own atoms may also gain by staying on the other face. So its faces are metastable, and the value of a guest that disturbs them is unsure by up to about 0.7 eV. The bare Si3N4 is rough and soft. ", "r²SCAN": -3.2, "PBEsol": -2.96, "RPBE": -2.79}, {"member": "coincidence interface of Cu(111) with Ru(0001)", "note": "The clean Cu parts more easily within itself, so this isn't where the joint would break, and its own atoms may also gain by staying on the other face.", "r²SCAN": -3.8, "PBEsol": -3.41, "RPBE": -3.3}, {"member": "coincidence interface of Cu(111) with bcc Ta(110)", "note": "The clean Cu parts more easily within itself, so this isn't where the joint would break, and its own atoms may also gain by staying on the other face.", "r²SCAN": -3.43, "PBEsol": -3.09, "RPBE": -2.92}], "agreement": {"margin": 0.05, "all methods": {"on_each_member's_sign": {"agree": 4, "disagree": 0}, "on_each_pair's_order": {"agree": 6, "disagree": 0}}, "RPBE against r²SCAN": {"on_each_member's_sign": {"agree": 4, "disagree": 0}, "on_each_pair's_order": {"agree": 6, "disagree": 0}, "mean_difference": 0.528, "mean_absolute_difference_as_percent_of_the_mean_size": 14.5, "mean_absolute_difference_in_changes_between_members_as_percent_of_their_mean_size": 27.2}, "PBEsol against r²SCAN": {"on_each_member's_sign": {"agree": 3, "disagree": 0}, "on_each_pair's_order": {"agree": 3, "disagree": 0}, "mean_difference": 0.323, "mean_absolute_difference_as_percent_of_the_mean_size": 9.3, "mean_absolute_difference_in_changes_between_members_as_percent_of_their_mean_size": 25.0}}}, {"quantity": "change in the ideal work of separation, in eV for each guest, when the interface is parted into two free faces, with the guest on the face of the other material", "methods_and_checks": ["r²SCAN relaxations, from a learned potential's search, with the other methods as single points on those structures, scaled to their own lattices. They're at 0 K, with one guest in a small periodic cell. In our tests on 6 cases at interfaces, twice the area moved the lowest segregation energy by 0.04 eV on average (8% of the mean size, and at most 0.11 eV), and the change in the work of separation by 0.07 eV on average (8% of the mean size, and at most 0.18 eV). Harder searches on other potentials found a form over 0.05 eV lower, in the bulk or at the interface, in none of 20 random cases, and on the faces in 4 of 20. None of those tests had a compound wire or SiO2. This sort missed its lab check, of the sign of a guest's effect on adhesion. With the guest in the lowest form that counted on either face, r²SCAN (in some cases r²SCAN+rVV10) had the right sign in 12 of 13 cases where it lowers a measured adhesion, and in 6 of 11 where it raises one (3 of 11 before we found values on oxides' faces unsound, and stopped counting them). With the guest kept on the wire's face those were 9 of 13 and 9 of 11. Most of the measurements are loose, and a bare face can be far more reactive than a real one."], "members": [{"member": "coincidence interface of Cu(111) with N-terminated TiN(111)", "note": "In PBEsol, at the interface, there's no value. Another form or spin state lies over 0.05 eV below r²SCAN's lowest there, in that method. ", "r²SCAN": -3.94, "RPBE": -3.3}, {"member": "coincidence interface of Cu(111) with β-Si3N4(0001)", "note": "In r²SCAN, on the faces, the final single point has forces of up to 0.59 eV/Å, so the form may lie somewhat lower. The clean Cu parts more easily within itself, so this isn't where the joint would break, and its own atoms may also gain by staying on the other face. So its faces are metastable, and the value of a guest that disturbs them is unsure by up to about 0.7 eV. The bare Si3N4 is rough and soft. ", "r²SCAN": -2.04, "PBEsol": -1.85, "RPBE": -1.95}, {"member": "coincidence interface of Cu(111) with Ru(0001)", "note": "The clean Cu parts more easily within itself, so this isn't where the joint would break, and its own atoms may also gain by staying on the other face.", "r²SCAN": -4.06, "PBEsol": -3.82, "RPBE": -3.67}, {"member": "coincidence interface of Cu(111) with bcc Ta(110)", "note": "The clean Cu parts more easily within itself, so this isn't where the joint would break, and its own atoms may also gain by staying on the other face.", "r²SCAN": -4.69, "PBEsol": -4.34, "RPBE": -4.12}], "agreement": {"margin": 0.05, "all methods": {"on_each_member's_sign": {"agree": 4, "disagree": 0}, "on_each_pair's_order": {"agree": 6, "disagree": 0}}, "RPBE against r²SCAN": {"on_each_member's_sign": {"agree": 4, "disagree": 0}, "on_each_pair's_order": {"agree": 6, "disagree": 0}, "mean_difference": 0.423, "mean_absolute_difference_as_percent_of_the_mean_size": 11.5, "mean_absolute_difference_in_changes_between_members_as_percent_of_their_mean_size": 22.7}, "PBEsol against r²SCAN": {"on_each_member's_sign": {"agree": 3, "disagree": 0}, "on_each_pair's_order": {"agree": 3, "disagree": 0}, "mean_difference": 0.26, "mean_absolute_difference_as_percent_of_the_mean_size": 7.2, "mean_absolute_difference_in_changes_between_members_as_percent_of_their_mean_size": 6.0}}}]}